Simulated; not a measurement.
{"formula": "SrPd2Sb2", "space_group": "P4/nmm", "property": "electric field gradients and quadrupole couplings", "method": {"name": "r²SCAN", "program": "our DFT code", "known_error": "In our tests on 74 crystals, 83 quadrupole couplings of various elements lay typically 10% from the measured ones, and within 25% four times in five, though small ones can be far off."}, "notes": ["The gradients are for atoms at rest. Vzz is the tensor's principal value of largest size. A coupling is the size of eQVzz/h, for the isotope's tabulated quadrupole moment Q (Stone, IAEA, INDC(NDS)-0833, 2021). A site's number counts its element's sites in the structure's order.", "Spin–orbit coupling is left out, which can move the gradients at and beside Sb. In our tests it moved some heavy elements' by next to nothing, and Bi's in Bi₂Se₃ by over half."], "caution": "Some of these results are doubtful; see the notes after them.", "values": {"sites": {"Sr": {"Vzz_1e21_V_per_m2": 1.06, "asymmetry": 0.0, "isotope": "87Sr", "quadrupole_coupling_size_MHz": 7.84, "highest_NQR_line_MHz": 1.31}, "Pd1": {"Vzz_1e21_V_per_m2": 0.37, "asymmetry": 0.0, "isotope": "105Pd", "quadrupole_coupling_size_MHz": 5.93, "highest_NQR_line_MHz": 1.78}, "Pd2": {"Vzz_1e21_V_per_m2": -1.59, "asymmetry": 0.0, "isotope": "105Pd", "quadrupole_coupling_size_MHz": 25.4, "highest_NQR_line_MHz": 7.63}, "Sb1": {"Vzz_1e21_V_per_m2": -19.7, "asymmetry": 0.0, "Vzz_axis": "along c", "isotope": "121Sb", "quadrupole_coupling_size_MHz": 258, "highest_NQR_line_MHz": 77.5}, "Sb2": {"Vzz_1e21_V_per_m2": 3.1, "asymmetry": 0.0, "Vzz_axis": "along c (towards a neighbouring Pd)", "isotope": "121Sb", "quadrupole_coupling_size_MHz": 40.7, "highest_NQR_line_MHz": 12.2}}}, "structure": {"origin_choice": 2, "cell": {"a": 4.667, "c": 10.771}, "sites": [["Sr", "2c", 0.25, 0.25, 0.2407], ["Pd", "2a", 0.75, 0.25, 0], ["Pd", "2c", 0.25, 0.25, 0.6279], ["Sb", "2b", 0.75, 0.25, 0.5], ["Sb", "2c", 0.25, 0.25, 0.8735]], "relaxed_in": "r²SCAN", "starting_structure": "a calculated one from the Materials Project"}, "ground_state": {"method": "r²SCAN", "program": "our DFT code", "energy_above_hull_meV_per_atom": 0, "magnetic_order": "none"}, "notes_on_the_results": {"notes": ["By Löwdin's projections, Sb1's p orbital along the axis of Vzz holds 1.29 electrons, and the two across it 1.05 each on average; Sb2's p orbital along the axis of Vzz holds 1.15 electrons, and the two across it 1.21 each on average. These counts move charge from anions to cations, so they compare only between sites with like neighbours, and to about 0.03 electron. In our tests such counts followed large changes of a gradient, but not always those of about 10%.", "The gradient at Pd1 and Pd2 is what is left of large parts that cancel. In our repeats of gradients over 0.3 × 10²¹ V/m² that passed our other checks, our DFT code's and VASP's sizes differed by over a quarter at 3 of 36 sites of Pd and 12 of 55 of Pt.", "At Sr, Pd1 and Pd2, a coarser mesh of k-points may change the gradient by up to a quarter, or by 0.04 × 10²¹ V/m² where it is small."]}, "run_times": {"this_property": ["Our DFT code, r²SCAN single point with electric field gradients (10 atoms, 1,620 k-points): 14 s on 16 vCPUs (AMD EPYC).", "Our DFT code, r²SCAN single point with electric field gradients (10 atoms, 784 k-points): 17 s on 4 vCPUs (AMD EPYC).", "Our DFT code, r²SCAN single point (10 atoms, 384 k-points): 14 s on 4 vCPUs (AMD EPYC).", "Together these used 5.8 vCPU-minutes."]}}